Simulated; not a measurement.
{"formula": "Ba3LaSn2O9", "space_group": "P-3m1", "property": "electric field gradients and quadrupole couplings", "method": {"name": "r²SCAN", "program": "dft", "known_error": "In our tests on 74 crystals, none a known magnet or with a U, 83 quadrupole couplings lay typically 10% from the measured ones, but small ones can be far off, and in four salts with nearly degenerate d orbitals Fe's Mössbauer splittings were mostly 1.6 to 3 times too large."}, "notes": ["The gradients are for atoms at rest. Vzz is the tensor's principal value of largest size. A coupling is the size of eQVzz/h, for the isotope's tabulated quadrupole moment Q (Stone, IAEA, INDC(NDS)-0833, 2021). A site's number counts its element's sites in the structure's order.", "Spin–orbit coupling is left out, which can move the gradients at and beside Sn. In our tests it moved some heavy elements' by next to nothing, and Bi's in Bi₂Se₃ by over half.", "The gradients are those of the magnetic state, whose order, uneven filling of the orbitals or slight distortion can give a site a gradient or an asymmetry that the structure's symmetry forbids. Where it makes a site's atoms differ, the largest is given. An NQR line leaves out the hyperfine field of that order, which would split it.", "The remaining notes are on the crystal's structure and ground state.", "r²SCAN can give a metal moments that are too large, or that the real one lacks, and can choose the wrong order."], "caution": "Some of these results are doubtful; see the notes after them.", "values": {"sites": {"Ba1": {"Vzz_1e21_V_per_m2": 0.08, "asymmetry": 0.0, "isotope": "137Ba", "quadrupole_coupling_size_MHz": 0.476, "highest_NQR_line_MHz": 0.238}, "Ba2": {"Vzz_1e21_V_per_m2": 1.94, "asymmetry": 0.0, "isotope": "137Ba", "quadrupole_coupling_size_MHz": 11.1, "highest_NQR_line_MHz": 5.55}, "La": {"Vzz_1e21_V_per_m2": -10.1, "asymmetry": 0.0, "Vzz_axis": "along c", "isotope": "139La", "quadrupole_coupling_size_MHz": 50.2, "highest_NQR_line_MHz": 10.8}, "Sn": {"Vzz_1e21_V_per_m2": 2.47, "asymmetry": 0.0}, "O1": {"Vzz_1e21_V_per_m2": 8.39, "asymmetry": 0.04, "isotope": "17O", "quadrupole_coupling_size_MHz": 5.19, "highest_NQR_line_MHz": 1.56}, "O2": {"Vzz_1e21_V_per_m2": 2.8, "asymmetry": 0.03, "isotope": "17O", "quadrupole_coupling_size_MHz": 1.73, "highest_NQR_line_MHz": 0.52}}}, "structure": {"cell": {"a": 6.044, "c": 7.544}, "sites": [["Ba", "1a", 0, 0, 0], ["Ba", "2d", "1/3", "2/3", 0.3191], ["La", "1b", 0, 0, 0.5], ["Sn", "2d", "1/3", "2/3", 0.8436], ["O", "3e", 0.5, 0, 0], ["O", "6i", 0.1751, 0.8249, 0.6892]], "relaxed_in": "r²SCAN", "starting_structure": "a calculated one from the Alexandria database"}, "ground_state": {"method": "r²SCAN", "program": "dft", "energy_above_hull_meV_per_atom": 93, "magnetic_order": "ferromagnetic", "kind_of_order_is_decided_in_this_method": false}, "notes_on_the_results": {"notes": ["At Ba1, Ba2, Sn, O1 and O2, a coarser mesh of k-points may change the gradient by up to a quarter, or by 0.04 × 10²¹ V/m² where it is small.", "The remaining notes are on the crystal's structure and ground state.", "The magnetic order is undecided, since a rougher run with opposed spins, which are slight within the atomic spheres, ended near or below parallel spins and wasn't followed up.", "The ground state's Fermi level lies about 0.1 eV below a gap of about 3.4 eV, with 1 hole between them for every 15 atoms. The crystal's carriers and moments are those of holes in its anions' p bands. A functional without exact exchange spreads such holes too far, and so can a hybrid on the same symmetric structure. A real crystal would probably trap them, on single anions or in bonds between two, and not be a magnetic metal."]}, "run_times": {"this_property": ["r²SCAN single point with electric field gradients, 2 runs (15 atoms, spin-polarised): 28 s (448 k-points) and 42 s (972 k-points) on 16 vCPUs (AMD EPYC)."]}}